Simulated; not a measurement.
{"series": "Knocking N, kicked with any ligands of its own, off AlN, along the normal", "what_changes": "the face and its ending, and with them the slab", "about": "These values are gathered from the members' own records, and the series may have further members that aren't given here. A pair of members is compared in the methods that have both. The methods disagree on it if two put it in opposite orders, each by more than any stated margin, and it's otherwise too close to tell if one is within that margin. Signs are counted likewise. A percentage is null where the mean size is within the margin. Agreement between methods doesn't show that they're right.", "quantities": [{"quantity": "the least kick that takes it off, in eV", "methods_and_checks": ["Molecular dynamics in r²SCAN in VASP, on few k-points, with each threshold found to within 3%. Where surfaces are compared, each has one site, chosen for its few bonds to the host, and beside a foreign atom if any is. It needn't be the easiest site. A group's atoms all get the same velocity, and the threshold for a recoil of just one of them could be quite different. A sample was searched again in other functionals. Three thresholds in r²SCAN were checked against electron-beam damage. A threshold's largest part is the energy to free an atom, which was checked by 24 elements' cohesive energies, without zero-point or spin–orbit terms. In r²SCAN those are a mean of 0.36 eV (6%) off, and the differences between elements 0.51 eV (25%), of which 94% have the right sign. The three thresholds meet the marks that were set beforehand, and those differences miss theirs, of 20%. Neither check has a surface of this sort, so it's unchecked."], "members": [{"member": "AlN(0001), with NH₂ on three in four of the top Al atoms and NH₃ on the rest: NH₃ from atom 105, with 1 bond to Al", "r²SCAN": 2.62}, {"member": "AlN(0001), with OH on three in four of the top Al atoms and H₂O on the rest: N from atom 75, with 4 bonds to Al", "r²SCAN": 15.7}, {"member": "AlN(0001), with three F for every four top Al atoms: N from atom 74, with 4 bonds to Al", "r²SCAN": 14.3}, {"member": "AlN(10-10), with one F on each top Al and one H on each top N: NH from atom 90, with 3 bonds to Al", "note": "Its own record lists doubts.", "r²SCAN": 10.9, "PBEsol": 10.9, "RPBE": 9.86}, {"member": "AlN(10-10), with one NH₂ on each top Al and one H on each top N: NH₂ from atom 96, with 1 bond to Al", "r²SCAN": 5.24}, {"member": "AlN(10-10), with one OH on each top Al and one H on each top N: NH from atom 90, with 3 bonds to Al", "r²SCAN": 10.6}, {"member": "bare AlN(10-10): N from atom 90, with 3 bonds to Al", "note": "After a weaker kick it comes back while moving fast sideways, and might then bounce off.", "r²SCAN": 10.8}]}, {"quantity": "the frozen removal energy, in eV", "methods_and_checks": ["In VASP, on few k-points. The energy to take the kicked atoms far away with every atom frozen, theirs and the slab's, as single points on the r²SCAN structure. The slab and the free atoms are each neutral, and each the lowest that a few starting spins led to. The other methods start from r²SCAN's electronic states, and only rVV10 has long-range dispersion. Nothing relaxes, so it's more than a desorption energy. It can't be measured."], "members": [{"member": "AlN(0001), with NH₂ on three in four of the top Al atoms and NH₃ on the rest: NH₃ from atom 105, with 1 bond to Al", "r²SCAN": 2.46, "r²SCAN+rVV10": 2.65, "PBEsol": 2.43, "RPBE": 1.59, "HSE06": 2.27}, {"member": "AlN(0001), with OH on three in four of the top Al atoms and H₂O on the rest: N from atom 75, with 4 bonds to Al", "r²SCAN": 11.44, "r²SCAN+rVV10": 11.52, "PBEsol": 11.41, "RPBE": 10.5, "HSE06": 11.29}, {"member": "AlN(0001), with three F for every four top Al atoms: N from atom 74, with 4 bonds to Al", "r²SCAN": 11.1, "r²SCAN+rVV10": 11.19, "PBEsol": 11.18, "RPBE": 10.31, "HSE06": 10.94}, {"member": "AlN(10-10), with one F on each top Al and one H on each top N: NH from atom 90, with 3 bonds to Al", "note": "Its own record lists doubts.", "r²SCAN": 8.1, "r²SCAN+rVV10": 8.21, "PBEsol": 8.22, "RPBE": 7.24, "HSE06": 7.89}, {"member": "AlN(10-10), with one NH₂ on each top Al and one H on each top N: NH₂ from atom 96, with 1 bond to Al", "r²SCAN": 4.67, "r²SCAN+rVV10": 4.79, "PBEsol": 4.96, "RPBE": 4.23, "HSE06": 4.65}, {"member": "AlN(10-10), with one OH on each top Al and one H on each top N: NH from atom 90, with 3 bonds to Al", "r²SCAN": 7.98, "r²SCAN+rVV10": 8.1, "PBEsol": 8.11, "RPBE": 7.12, "HSE06": 7.78}, {"member": "bare AlN(10-10): N from atom 90, with 3 bonds to Al", "r²SCAN": 8.98, "r²SCAN+rVV10": 9.05, "PBEsol": 9.28, "RPBE": 8.42, "HSE06": 8.84}], "agreement": {"margin": 0.1, "all methods": {"on_each_member's_sign": {"agree": 7, "disagree": 0}, "on_each_pair's_order": {"agree": 21, "disagree": 0}}, "r²SCAN+rVV10 against r²SCAN": {"on_each_member's_sign": {"agree": 7, "disagree": 0}, "on_each_pair's_order": {"agree": 21, "disagree": 0}, "mean_difference": 0.111, "mean_absolute_difference_as_percent_of_the_mean_size": 1.4, "mean_absolute_difference_in_changes_between_members_as_percent_of_their_mean_size": 1.2}, "PBEsol against r²SCAN": {"on_each_member's_sign": {"agree": 7, "disagree": 0}, "on_each_pair's_order": {"agree": 21, "disagree": 0}, "mean_difference": 0.123, "mean_absolute_difference_as_percent_of_the_mean_size": 1.8, "mean_absolute_difference_in_changes_between_members_as_percent_of_their_mean_size": 4.1}, "RPBE against r²SCAN": {"on_each_member's_sign": {"agree": 7, "disagree": 0}, "on_each_pair's_order": {"agree": 21, "disagree": 0}, "mean_difference": -0.76, "mean_absolute_difference_as_percent_of_the_mean_size": 9.7, "mean_absolute_difference_in_changes_between_members_as_percent_of_their_mean_size": 5.4}, "HSE06 against r²SCAN": {"on_each_member's_sign": {"agree": 7, "disagree": 0}, "on_each_pair's_order": {"agree": 21, "disagree": 0}, "mean_difference": -0.153, "mean_absolute_difference_as_percent_of_the_mean_size": 2.0, "mean_absolute_difference_in_changes_between_members_as_percent_of_their_mean_size": 1.8}}}]}